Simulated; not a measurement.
{"formula": "Cu2ZrTe2Se", "space_group": "C2/m", "property": "band gap", "method": {"name": "HSE06, without phonons or spin–orbit coupling, but for the values that name the coupling", "program": "dft", "known_error": "In our tests on nine compounds of Cu with an early transition metal, HSE06 was usually too wide, by 0.3 eV on average, and in two such oxides of Ag it was within 0.25."}, "notes": ["HSE06's band edges were sought on its k-mesh, at points where the ground state's bands lie at or near their edges, and where its own levels pointed to a narrower gap. So a place that symmetry doesn't fix is usually taken from those bands, and is only rough.", "The change that spin–orbit coupling makes to the gap is from HSE06 made self-consistent with it.", "Coordinates of k are in the reciprocal axes of the conventional cell.", "The remaining notes are on the crystal's structure and ground state.", "r²SCAN puts Cu's and Ag's filled d levels too high, so such a compound's gap is typically 0.6 to 1.1 eV too narrow, and can close."], "structure": {"cell": {"a": 20.601, "b": 4.03, "c": 7.266, "beta": 102.05}, "sites": [["Cu", "4i", 0.0516, 0, 0.1434], ["Cu", "4i", 0.2853, 0, 0.5801], ["Zr", "4i", 0.3559, 0, 0.9633], ["Te", "4i", 0.0716, 0, 0.7989], ["Te", "4i", 0.2503, 0, 0.2186], ["Se", "4i", 0.4065, 0, 0.6735]], "relaxed_in": "r²SCAN", "starting_structure": "a calculated one from the Open Quantum Materials Database"}, "values": {"band_gap_eV": 0.26, "gap_type": "indirect", "valence_top_at": "Γ", "conduction_bottom_at": "zone-boundary point k = (0, 0, 0.5)", "least_direct_gap_eV": 0.57, "least_direct_gap_at": "near k = (0.54, 0, 0.03)", "band_gap_with_spin_orbit_eV": 0.18, "least_direct_gap_with_spin_orbit_eV": 0.5}, "ground_state": {"method": "r²SCAN", "program": "dft", "energy_above_hull_meV_per_atom": 21, "band_gap_eV": 0.0, "band_gap_with_spin_orbit_eV": 0.0, "magnetic_order": "none"}, "run_times": {"this_property": ["HSE06 single point with band energies, 9 runs (12 atoms): from 16 s (15 k-points, bands at 5 k-points) to 72 s (80 k-points, bands at 4 k-points) on 16 vCPUs (AMD EPYC), summing to 5.9 min.", "HSE06 single point, 3 runs (12 atoms): from 12 s (15 k-points) to 42 s (80 k-points) on 16 vCPUs (AMD EPYC), summing to 80 s.", "HSE06+SOC single point with band energies, 3 runs (12 atoms, 36 k-points): from 2.8 min (bands at 2 k-points) to 3.7 min (bands at 11 k-points) on 32 vCPUs (AMD EPYC), summing to 9.6 min.", "Together these used 7.0 vCPU-hours."]}}